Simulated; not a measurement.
{"material": "amorphous Sb₃₈S₂₄Te₂₄Se₁₄", "nominal_atomic_percent": {"S": 24.0, "Sb": 38.0, "Se": 14.0, "Te": 24.0}, "how_its_cells_were_made": "A learned potential (a NEP) cooled 6 melts of about 100 atoms (starting temperature 1200 K) at 0.7 K/ps, under 0.3 GPa, and another, PET-MAD, annealed them. VASP, in r²SCAN+rVV10 without spin, then relaxed each glass's atoms and volume at 0 K. The melts were cooled under a load, which was chosen to bring six trial glasses near their measured densities. So fast a quench leaves more disorder than a real glass has, and the composition may really crystallise or unmix.", "cell": "Number 6 of 6. One cell's values scatter about the glass's.", "atoms_in_the_cell": {"S": 24, "Sb": 38, "Se": 14, "Te": 24}, "structure": {"method": "A learned potential's quench, last relaxed in r²SCAN+rVV10 by our DFT code.", "cubic_cell_side_angstrom": 14.57, "positions_angstrom": {"S": [[12.43, 1.6, 6.52], [14.54, 2.14, 9.3], [1.04, 10.03, 14.41], [3.63, 3.52, 2.24], [3.05, 7.91, 13.04], [12.62, 3.37, 13.92], [3.43, 7.0, 6.83], [1.44, 4.96, 14.25], [12.56, 11.85, 14.35], [8.58, 3.86, 9.73], [10.08, 8.17, 6.35], [5.15, 0.3, 10.23], [6.8, 14.11, 7.04], [10.04, 9.02, 0.59], [3.24, 14.4, 7.34], [6.88, 6.15, 6.05], [13.28, 6.85, 5.06], [11.81, 5.11, 8.55], [4.11, 8.78, 9.84], [9.11, 0.52, 9.59], [10.02, 12.3, 6.64], [3.52, 11.6, 1.75], [12.44, 13.76, 9.07], [14.33, 13.12, 5.58]], "Sb": [[12.04, 1.01, 0.03], [12.54, 4.41, 5.35], [11.77, 7.86, 3.46], [3.6, 1.14, 1.26], [11.98, 8.45, 13.57], [4.78, 0.29, 5.31], [12.7, 7.23, 9.39], [9.2, 9.49, 8.24], [11.1, 4.57, 1.38], [8.94, 13.52, 4.69], [0.22, 12.11, 0.83], [0.32, 1.45, 6.92], [1.81, 7.42, 10.71], [8.68, 10.14, 12.88], [5.01, 13.14, 8.47], [5.59, 7.35, 8.07], [7.44, 1.83, 8.26], [2.71, 11.92, 4.14], [1.4, 2.86, 12.98], [10.1, 12.91, 9.03], [7.07, 3.43, 4.38], [6.23, 12.25, 1.34], [12.15, 1.7, 9.0], [0.9, 8.58, 6.3], [12.52, 11.7, 4.77], [7.99, 8.07, 4.95], [2.11, 10.96, 12.39], [6.85, 13.99, 11.8], [1.16, 4.09, 2.09], [13.04, 12.57, 11.98], [9.35, 5.43, 8.02], [3.97, 9.07, 1.57], [5.18, 8.48, 12.01], [11.13, 4.05, 11.95], [4.46, 4.88, 14.52], [0.42, 12.08, 7.87], [10.45, 11.31, 1.79], [4.22, 6.33, 4.48]], "Se": [[5.12, 12.27, 4.96], [2.42, 10.54, 7.18], [0.96, 13.34, 12.72], [9.56, 1.72, 0.56], [4.69, 8.93, 4.1], [12.55, 3.1, 3.02], [11.71, 0.33, 12.16], [1.02, 1.4, 0.66], [8.65, 7.4, 9.68], [6.92, 4.49, 0.86], [10.9, 10.19, 11.59], [6.41, 9.73, 0.74], [8.46, 11.14, 3.55], [0.44, 6.78, 8.22]], "Te": [[6.27, 6.61, 2.12], [2.25, 0.22, 3.85], [13.84, 6.18, 11.77], [4.25, 2.4, 13.12], [6.69, 9.89, 6.95], [1.81, 6.77, 3.05], [6.27, 5.76, 12.07], [8.86, 12.62, 14.34], [13.12, 6.63, 1.27], [2.46, 4.52, 10.25], [5.17, 4.53, 9.85], [9.14, 2.37, 6.04], [7.13, 11.43, 10.68], [0.81, 3.93, 5.63], [11.29, 14.08, 3.21], [6.56, 1.03, 2.93], [10.04, 6.35, 13.21], [9.81, 5.78, 3.79], [0.16, 10.09, 10.57], [4.83, 3.17, 6.07], [8.82, 2.59, 12.83], [4.8, 13.22, 13.64], [13.1, 10.07, 7.26], [14.17, 10.18, 2.94]]}}, "density": {"method": "The volume that VASP's r²SCAN+rVV10 gave after the learned potential's quench.", "known_error": "It was about 4% under the measured density in 32 chalcogenide glasses and films.", "g_per_cm3": 5.14}, "thermal_conductivity": {"method": "Calculated by the harmonic theory of Allen and Feldman, in r²SCAN+rVV10 without spin, by our plane-wave PAW DFT code. That relaxed the cell's atoms again at its volume, to 0.003 eV/Å, and found its force constants by perturbation theory, at 300 eV and Γ. They were interpolated to 4×4×4 wavevectors. The long-ranged forces of the Born charges are left out in this cell, where the filled and empty levels at that k-point, which may be a defect's, lie within 0.5 eV, and the levels there are smeared by 0.05 eV. A mode's diffusivity sums its couplings to the others by the heat flux, and we gave that sum's delta function a Gaussian's standard deviation of 0.35 meV, which is four spacings of the lower half of the modes. The modes have Bose–Einstein statistics, and the structure is frozen at every temperature. Anharmonicity, the long free paths of sound waves, any electrons' heat and a film's interfaces are left out.", "known_error": "It usually reads low, and it failed its check on changes. For about 35 chalcogenide glasses and films at room temperature, it gave a median of about 0.75 of the measured value, and 0.6 to 1.15 for eight in ten. Most bulk selenides read about 0.7, as did Ge₂Sb₂Te₅, the best-measured film, while one laboratory's films and two Te-rich glasses mostly read high. It followed the changes among bulk Ge–Ga–Se glasses, but among like tellurides it did worse than assuming none. Other temperatures are unchecked, and many such glasses soften or crystallise below 600 K.", "at_300_k_w_per_m_k": 0.156, "along_x_y_and_z_at_300_k_w_per_m_k": [0.139, 0.16, 0.171], "by_temperature_w_per_m_k": {"100 K": 0.142, "150 K": 0.15, "200 K": 0.154, "250 K": 0.155, "300 K": 0.156, "400 K": 0.157, "500 K": 0.158, "600 K": 0.158}}, "run_times": ["r²SCAN+rVV10 relaxation, perturbation theory and Allen–Feldman sums in our DFT code (100 atoms): 887 s on 16 vCPUs (AMD EPYC)."]}